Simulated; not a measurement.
{"formula": "TiSn2V2S6", "space_group": "C2/m", "property": "magnetic ground state among collinear orders", "method": {"name": "r²SCAN", "program": "dft", "known_error": "On metals of V to Ni other than oxides and halides in our tests, it told rightly whether a magnet has a net moment or is an antiferromagnet in 82 of 96, made strong magnets' net moments 14% too large on average, and gave moments to 13 of 22 that have no magnetic order. Its competing phases and elements may have used any of our builds. Put on one zero, their energies agreed within 0.13 meV per atom in nine of ten, but about one magnetic run in fifty ended in another state."}, "notes": ["The moments are spins alone, and a site's is that within a sphere whose radius is about 0.4 of its atom's shortest bond.", "A label such as S1 counts that element's sites, in the structure's order.", "The values with spin–orbit coupling rest on a further run, with no atom moved and the spins started along c. All the others leave it out.", "Plain r²SCAN's moments in the antiferromagnetic metals that we tested were about right where the measured ones are large, but 1 to 2 μB too high where those are about 2 μB or less. Plain r²SCAN also gives moments, small or large, to many metals that have no magnetic order.", "Without a U, r²SCAN can turn an insulating sulfide or selenide with moments into a metal, as r²SCAN did GaV₄S₈ in our tests, though most such metals had no gap in HSE06 either."], "caution": "Some of these results are doubtful; see the notes after them.", "values": {"magnetic_order": "antiferromagnetic", "kind_of_order_is_decided_in_this_method": true, "net_moment_μB_per_formula_unit": 0.0, "site_moments_μB": {"V": [1.76, -1.76], "S1": [0.04, -0.04]}, "with_spin_orbit": {"sizes_of_spin_moments_μB": {"V": 1.75}}, "without_it_on_the_same_k_points": {"sizes_of_spin_moments_μB": {"V": 1.75}}, "list_of_orders": [{"order": "the ground state's order (spins opposed in none of the V–V pairs at 3.18 Å, half at 3.64 Å and none at 7.71 Å)", "energy_meV_per_magnetic_atom": -18.4}, {"order": "spins opposed in none of the V–V pairs at 3.18 Å, half at 3.64 Å and all at 7.71 Å", "energy_meV_per_magnetic_atom": -14.1}, {"order": "spins opposed in none of the V–V pairs at 3.18 Å, all at 3.64 Å and none at 7.71 Å", "energy_meV_per_magnetic_atom": -1.7}, {"order": "parallel spins", "energy_meV_per_magnetic_atom": 0}, {"order": "spins opposed in all of the V–V pairs at 3.18 Å, all at 3.64 Å and all at 7.71 Å", "energy_meV_per_magnetic_atom": 71}]}, "structure": {"cell": {"a": 6.036, "b": 10.342, "c": 7.694, "beta": 104.84}, "sites": [["Ti", "2a", 0, 0, 0], ["Sn", "4h", 0, 0.287, 0.5], ["V", "4g", 0, 0.3465, 0], ["S", "4i", 0.3921, 0, 0.1977], ["S", "8j", 0.1057, 0.1673, 0.8187]], "relaxed_in": "r²SCAN", "starting_structure": "a calculated one from the Alexandria database"}, "ground_state": {"method": "r²SCAN", "program": "dft", "energy_above_hull_meV_per_atom": 82}, "notes_on_the_results": {"notes": ["By their coarse meshes of k-points, the list's energies can be several meV off.", "Spins are parallel out to 3.18 Å, and opposed in half of the V–V pairs at 3.62 Å. The spins form (110) layers 1.6 to 3.5 Å apart, two up and two down.", "This is the lowest state found from 18 collinear starts. The list's distances and energies, per V, are from rougher runs with fewer k-points, on the structure relaxed from parallel spins. With the two compared states relaxed and with the full k-points, this state lies 25 meV per V below parallel spins. The list leaves out further states, from +1.3 up.", "In its magnetic order, a distortion strains the crystal by up to 0.6% and shifts atoms by up to 0.03 Å, which is averaged out in the structure that is given."]}}